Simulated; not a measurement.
{"formula": "FrCuF5", "space_group": "Immm", "property": "lattice thermal conductivity", "of": {"temperature_K": 600}, "method": {"name": "the phonons' Boltzmann equation with three-phonon, four-phonon and isotope scattering but none by spins, and wave-like tunnelling between branches, on forces from r²SCAN", "program": "The DFT code, phono3py 4.13 and FourPhonon 1.3, with our own scripts for the force constants", "known_error": "In our tests near 300 K, some in PBEsol, crystals that were too anharmonic for this method or had imaginary modes came out at 0.3 to 4 times the measured value."}, "notes": ["The crystal is taken as perfectly ordered, and any mixing of its elements on one kind of site, as in a solid solution, would usually lower the conductivity, and greatly if their masses differ widely.", "An element's sites are numbered in the order in which the structure lists them.", "Fr is taken as one isotope, and the defects that radioactive decay leaves in a real crystal, which lower its conductivity, are left out.", "Wavevectors q are in the reciprocal axes of the conventional cell.", "The vibrations are calculated without spin–orbit coupling, which can shift them with such heavy atoms.", "The remaining notes are on the crystal's structure and ground state.", "Nearly all the compounds of Fr from which the hull is built are copies of like elements' compounds, so a missing competing phase is likelier than usual.", "r²SCAN can choose the wrong magnetic order, or give one to a crystal that really has none."], "caution": "Some of these results are doubtful; see the notes after them.", "structure": {"cell": {"a": 3.929, "b": 7.058, "c": 8.531}, "sites": [["Fr", "2a", 0, 0, 0], ["Cu", "2c", 0.5, 0.5, 0], ["F", "2d", 0.5, 0, 0.5], ["F", "8l", 0, 0.1772, 0.355]], "relaxed_in": "r²SCAN", "starting_structure": "a guess, made by putting other elements into another crystal's structure, with its cell estimated from like compounds, by learned potentials and a fit to DFT's volumes"}, "values": {"conductivity_W_per_m_K": null}, "ground_state": {"method": "r²SCAN", "program": "dft", "energy_above_hull_meV_per_atom": 4, "magnetic_order": "antiferromagnetic"}, "notes_on_the_results": {"notes": ["The conductivity isn't settled, since at 600 K the calculated widths of its phonons are on average 19.5% of their frequencies, counting none as over 100%, and we trust this perturbation theory only up to 8%. Without four-phonon scattering, whose calculated rates are unsure once they are so high, the mean width would be 7.4%. The fitted force constants give no imaginary phonon.", "The solution itself came to 0.82 W/(m K), as a mean over directions. That and the figures below may be far off, and count as no values. In our tests, crystals that were too anharmonic mostly came out at 0.4 to 0.9 times their measured conductivities, but CuI at 4 times. The force constants were fitted to the forces in 72 randomly displaced supercells, with Born charges found by perturbation theory with PBEsol+U, on the crystal as relaxed in that, with a U of 7 eV on Cu.", "By direction, the solution came to 1.26 W/(m K) along a, 0.60 along b and 0.60 along c.", "The forces are those of the antiferromagnetic state that was calculated, at 0 K. Its spins then have less symmetry than the crystal, so the fit averages the force constants over their domains, and misses the harmonic forces by 1.7%. Heat that the spins carry is left out, and so is their scattering of phonons. That scattering would lower the lattice's part, above all where the spins are disordered. In our test at 300 K, MnF₂, MnO and MnTe, and NiO and Fe₂O₃ with a U, came out at 0.7 to 1.4 times their measured conductivities, but Cr₂O₃ at 3.4 times.", "The heat capacity is 2.34 MJ/(m³ K). In displacements as large as classical thermal motion's, the cubic forces are 27% of the harmonic ones. The strongest bonds set that figure, which says little of a loosely held atom. Over all the modes, most of which carry little heat, the phonons' widths are on average 19.5% of their frequencies, and would be 7.4% without four-phonon scattering. Four-phonon collisions make 28% of the scattering of those that carry the heat.", "Half of the heat is carried by phonons below 51 cm⁻¹, and nine tenths below 303, in a spectrum that reaches 685 and whose widest gap runs from 557 to 656. Half is carried by free paths of over 1.2 nm, in modes that hold 4.7% of the heat capacity. Half is carried by phonons that are faster than 1.7 km/s, and half by those that live longer than 0.87 ps. These medians follow whichever modes still carry the heat, so more scattering can raise them. Those figures are of the mean over directions. In the worst one, half of the heat is carried by modes that hold 0.17% of the heat capacity, and the carriers' velocities have a median component that way of 1.2 km/s, and their lifetimes a median of 5.2 ps. In the best, those are 5.6%, 1.9 km/s and 0.38 ps.", "By frequency, in steps of 50 cm⁻¹ from zero, the shares of the heat are 48, 13, 15, 5, 6, 1 and 7%, with 4% above 350. By branch, counted from the lowest at each wavevector, the first 6 carry 17, 15, 20, 2, 3 and 5%, and the other 15 together 39%.", "These are the 8 modes with the largest shares of the heat on this mesh of 1,470 wavevectors, each with its number of equivalent wavevectors, its frequency, speed and lifetime, and their joint share: branch 3 at q = (0, 1/7, 1/7), ×4, 24 cm⁻¹, 2.6 km/s, 8.8 ps, 2.1%; branch 2 at q = (1/15, 0, 1/7), ×4, 15 cm⁻¹, 2.5 km/s, 8.2 ps, 1.6%; branch 3 at q = (0, 1/7, 0), ×2, 20 cm⁻¹, 2.9 km/s, 8.5 ps, 1.6%; branch 3 at q = (0, 0, 1/7), ×2, 15 cm⁻¹, 2.7 km/s, 11 ps, 1.4%; branch 1 at q = (0, 1/7, 0), ×2, 9 cm⁻¹, 1.3 km/s, 32 ps, 1.2%; branch 3 at q = (1/15, 0, 1/7), ×4, 24 cm⁻¹, 3.5 km/s, 2.9 ps, 1.1%; branch 1 at q = (1/15, 1/7, 0), ×4, 9 cm⁻¹, 1.2 km/s, 19 ps, 1.0%; branch 2 at q = (1/15, 1/7, 1/7), ×8, 20 cm⁻¹, 1.7 km/s, 5.4 ps, 1.0%. The modes nearest Γ also stand for the longer waves that the mesh misses, so their shares, and those of the lowest frequencies, depend on the mesh. The four-phonon rates are sampled at random, so the lifetime and share of a mode that is scattered mostly that way can be far off.", "It would be 51% higher without four-phonon scattering, the same with one isotope of each element, and 4% lower by relaxation times, which treat every collision as resisting the flow. Tunnelling between modes gives 40% of it, or 0.33 W/(m K), which is left out of the shares of the heat above. Our own correction for the longest sound waves, which phono3py's mesh samples poorly, gives 4% of the conductivity. In grains of 100 nm, whose walls scatter every phonon, it is 0.79 W/(m K), or 96% as much. That includes 0.33 W/(m K) of tunnelling, which was calculated again with the walls' scattering added to the modes' widths. Of the heat in those grains, tunnelling aside, half is carried below 63 cm⁻¹ and nine tenths below 304, and the lowest three branches carry 49%. With tunnelling, the conductivity within such a grain is 1.23 W/(m K) along a, 0.57 along b and 0.57 along c. Tunnelling isn't calculated again for the mean values without four-phonon scattering and with one isotope of each element, but is held at 0.33 W/(m K).", "By the fitted force constants, the lowest optical mode at Γ is 56 cm⁻¹, moving the atoms mostly along a, with 42% of its kinetic energy on Fr, 34% on F (27% on F2) and 25% on Cu; and the lowest mode of the waves that double the cell, at the zone-boundary point q = (0, 0, 1), is 20 cm⁻¹, moving the atoms mostly along a, with 78% of its kinetic energy on Fr and 13% on F (11% on F2). Under 40 cm⁻¹ the fit can be off by tens of cm⁻¹, and can hide a weak instability. A mode can be low because its atoms are heavy, so these shares needn't show which atom is held most loosely.", "At 600 K its phonons are strongly damped. Heat then also shifts their frequencies, which is left out, and can change the value by a third or more.", "Its harmonic spectrum, by frozen waves, leaves it unsettled whether any mode is imaginary.", "The remaining notes are on the crystal's structure and ground state.", "Without a U, the gap in r²SCAN of a compound with moments on an open d shell can be several times too narrow."]}, "run_times": {"this_property": ["Drawing of randomly displaced supercells: 2 s on 4 vCPUs (Intel Xeon).", "r²SCAN single point, 76 runs (spin-polarised): from 46 s (42 atoms, 2×2×2 k-mesh) to 21 min (70 atoms, 12 k-points) on 16 vCPUs, summing to 4.1 h.", "PBEsol+U single point, 8 runs (14 atoms, spin-polarised): from 8 s to 24 s (both of those: 30 k-points, light settings) on 4 vCPUs, summing to 2.4 min.", "PBEsol+U single point, 2 runs (14 atoms, spin-polarised): 22 s (240 k-points) and 22 s (192 k-points) on 16 vCPUs (Intel Xeon).", "PBEsol+U search for the lowest filling of the orbitals, 2 runs (14 atoms, spin-polarised, light settings): 5 s (15 k-points) and 29 s (12 k-points) on 4 vCPUs.", "PBEsol+U relaxation (14 atoms, 75 k-points, spin-polarised, 5 steps): 1.8 min on 16 vCPUs (Intel Xeon).", "PBEsol+U single point with band energies, 4 runs (14 atoms, 192 k-points, spin-polarised): from 8 s (bands at 15 k-points) to 1.9 min (bands at 170 k-points) on 16 vCPUs, summing to 2.7 min.", "PBEsol+U DFPT permittivity and Born charges with their ground state, 2 runs (14 atoms, spin-polarised): 7.0 min (192 k-points, 768-point k-mesh for the field's response in a reduced basis) and 40 min (700 k-points, 1,960-point k-mesh for the field's response in a reduced basis) on 32 vCPUs.", "phono3py and FourPhonon, phonon Boltzmann transport with three-phonon scattering and randomly sampled four-phonon processes, after a fit of force constants to given forces (7 atoms, 1,470 three-phonon q-points): 4.2 min on 16 vCPUs (AMD EPYC).", "Together these used 94 vCPU-hours."]}}